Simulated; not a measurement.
{"film": "amorphous In–Zn oxide (In:Zn = 5:1)", "defect": "two H in an oxygen vacancy", "method": "Plane-wave PAW DFT in VASP 6.6.1, with the potentials In_d, Ga_d_GW, Zn, O and H, at 450 eV, in a periodic amorphous cell of about 72 metal atoms, made self-consistent at the one k-point (¼, ¼, ¼). Each run begins with a rough one in PBEsol, which in a charged cell gives a BRMIX warning, as it starts from neutral atoms. Every run is a single point at a structure that r²SCAN relaxed in our DFT code, in a cell that a learned potential had quenched. A defect's structure is a minimum from a search about one site. It needn't be the lowest there, nor its charge the stable one. The cell has one defect for about 100 O, and a uniform background cancels any charge. Its O are matched to the perfect film's by the least movement, which also names any vacant site, and a distance from the defect is from the nearest of that site and its H. r²SCAN and LAK are meta-GGAs, and HSE06 is a screened hybrid. A shift is a core electron's binding energy, as XPS sees it, less its element's mean in the perfect cell. An initial-state shift has no hole, and is that of the depth of r²SCAN's 1s level, for the metals too. A shift with the hole comes from the cost in total energy of taking an electron from one atom's O 1s, In 3d, Ga 2p or Zn 2p shell and out of the cell, while the valence electrons relax, without spin, and the atoms and the other core electrons are held. That cost less the 1s level's depth is set against its mean over eight O, or two atoms of that metal, drawn at random from the perfect cell, and the difference is added to the initial-state shift. A defect's cell is aligned with the perfect one on the levels of the half of the atoms that lie furthest from the defect. The atoms described are any hydroxyl's O, the nearest metal to any H on metal and, where electrons are trapped, the nearby metal or pair of metals whose spheres gain most s electrons in r²SCAN. Beside an H, those must also match the metals that hold the electrons in our DFT code. If that leaves no O or no metal, the most changed one is added, which is that within 4 Å whose 1s level the defect moves most, up or down. In, Ga and Zn count as bonded to O within 2.65, 2.35 and 2.5 Å, and to H within 2.45, 2.2 and 2.25, and H to O within 1.3.", "film's_making": "The film is modelled by 7 cubic, periodic and stoichiometric cells of 174 atoms, with no surface and no hydrogen of their own. A learned potential cooled each from a melt, at 30 K/ps from 1,900 to 700 K, at no pressure. Most compositions were cooled more slowly, but those like this one then tend to crystallise. 1 more of this film's cells was dropped for beginning to crystallise. r²SCAN relaxed the cells to zero pressure, though a cube keeps a shear stress of about 1 GPa, and aged them: it put a vacancy (neutral, and +2) or a proton at each O, or a hydride beside each metal atom, relaxed, undid that and relaxed again, and kept any form that was over 0.04 eV lower with no O–O or metal–metal bond. A wider search can still find lower ones. A sputtered or ALD film isn't made so, and its structure may differ.", "known_errors": "An initial-state shift can have the wrong sign beside a defect: in our first 450 or so defects, r²SCAN's hole added 0.4 to 1.0 eV at a hydroxyl, and took 0.3 to 1.0 eV from a metal with trapped electrons, 0.2 ± 0.1 from a hydride's metal and 0.1 ± 0.2 from an O beside a vacancy. Beside a charged defect that was alone, with no free carriers, the shifts would be roughly 0.2 eV higher for each positive charge and lower for each negative one, which can be 100% of them, and that isn't added. The few drawn atoms leave the zero of the shifts with a hole unsure by about 0.04 eV, or 8% of a shift of 0.5 eV. In five defects' cells, a cutoff of 600 eV or four k-points moved r²SCAN's shifts by at most 0.01 eV, or 2% of their mean size. Between gases, such shifts were within about 5% of those of PySCF with all electrons, though each metal had only two or three gases. No larger cell was tried, and no second code has repeated a film.", "lab_check": "Against hydroxyls' measured O 1s shifts in eight crystalline hydroxides and oxyhydroxides, r²SCAN's were 14% (0.16 eV) off on average, mostly too small, which passes our bar of 25%. LAK's and HSE06's were 12% off. In amorphous InGaZnO₄, ZnGa₂O₄ and ZnAl₂O₄, seven separations of O 1s from a metal's line, less the same in that metal's own oxide, were 92% (0.23 eV) off in r²SCAN, which misses that bar, though the sources themselves scatter by 0.1 to 0.3 eV. The shifts of metal–metal bonds in GaSe and InSe had the right sign and were 33% too small, but are too few for a test. No shift at a vacancy or a hydride was checked.", "series": "XPS shifts: pairs of H in oxygen vacancies in amorphous In–Zn oxide (In:Zn = 5:1)", "cell": {"name": "cell 7, site 101", "atoms_with_no_defect": "In60 Zn12 O102", "side_Å": 13.26, "film's_density_g/cm³": 6.63}, "charge": "0", "hydrogen_is": "two H on metals", "metals_about_the_vacant_site_in_the_perfect_film": "In3", "atoms_within_4_Å_of_the_defect_or_described_below,_by_their_numbers_in_this_cell,_xyz_in_Å": "the vacant site: -2.61 1.75 0.29; H 173: 0.00 0.00 0.00; H 174: -2.95 1.55 1.29; O 156: -1.58 1.72 -0.98; In 32: -1.16 1.12 1.07; In 21: 0.02 -1.46 -1.09; In 22: -2.31 3.77 -0.69; In 37: -3.06 0.34 -1.54; In 50: -3.59 -0.62 2.36; O 115: -1.53 -0.52 2.24; O 86: 0.89 -2.48 0.64; O 92: -4.40 3.51 -0.76; O 164: -5.45 0.17 1.65; In 7: -5.66 2.15 0.49; O 135: -5.19 3.10 2.24; O 98: 2.86 -0.26 -0.43; O 91: -2.14 4.56 1.25; O 153: 0.93 -0.65 -2.81; O 160: -5.13 0.94 -1.20; In 31: 2.40 -1.25 1.44; O 100: -3.66 -1.14 0.00; O 134: 0.09 2.64 1.65; O 95: -1.94 -1.41 -2.09; O 82: -2.91 3.52 3.79; O 165: 1.39 0.04 2.88; O 147: -3.97 0.31 4.22; Zn 71: -0.20 2.40 -2.37; In 58: -4.97 2.06 3.99; In 41: -3.98 4.72 2.27; In 30: 2.67 0.44 -2.44; O 123: -1.96 3.74 -2.79; In 38: -0.86 4.07 3.07; O 93: -0.09 4.21 -1.03; O 129: 0.78 -3.28 -1.94; O 84: -3.59 1.08 -3.44; O 157: 1.74 2.35 -2.68; In 48: 1.85 2.12 2.80", "atoms": [{"line": "O 1s of atom 123", "is": "the most changed O within 4 Å", "neighbours_(and_how_many_O_each_metal_has)": "In at 2.08 Å (5 O), In at 2.12 Å (5 O), In at 2.21 Å (6 O), Zn at 2.25 Å (5 O)", "from_the_defect_Å": 3.72, "in_the_perfect_film": "Zn at 2.05 Å (4 O), In at 2.15 Å (5 O), In at 2.17 Å (5 O), In at 2.35 Å (6 O)", "moved_from_there_Å": 0.61, "initial-state_shift_in_r²SCAN_eV": -0.23, "of_which_the_change_from_the_perfect_film_eV": -0.45, "shift_with_the_hole_eV": {"r²SCAN": -0.3, "LAK": -0.3, "HSE06": -0.3}}, {"line": "In 3d of atom 21", "is": "the nearest metal to an H on metal", "neighbours": "O at 2.10, 2.15, 2.20 and 2.20 Å; H at 1.82 Å; nearest metal Zn at 3.28 Å", "from_the_defect_Å": 1.82, "in_the_perfect_film": "O at 2.11, 2.12, 2.13, 2.17 and 2.17 Å; nearest metal Zn at 3.33 Å", "moved_from_there_Å": 0.25, "initial-state_shift_in_r²SCAN_eV": 0.59, "of_which_the_change_from_the_perfect_film_eV": 0.34, "shift_with_the_hole_eV": {"r²SCAN": 0.39, "LAK": 0.39, "HSE06": 0.4}}, {"line": "In 3d of atom 32", "is": "the nearest metal to an H on metal", "neighbours": "O at 2.06, 2.06 and 2.17 Å; H at 1.85 and 1.94 Å; nearest metal In at 3.25 Å", "from_the_defect_Å": 1.75, "in_the_perfect_film": "O at 2.04, 2.07, 2.11, 2.15 and 2.29 Å; nearest metal In at 3.30 Å", "moved_from_there_Å": 0.45, "initial-state_shift_in_r²SCAN_eV": 0.38, "of_which_the_change_from_the_perfect_film_eV": 0.44, "shift_with_the_hole_eV": {"r²SCAN": 0.1, "LAK": 0.05, "HSE06": 0.11}}], "other_atoms_within_4_Å": {"columns": "the atom (and its neighbours), its distance from the defect in Å, its initial-state shift in r²SCAN, and the change in that from the perfect film, in eV", "rows": ["O 156 (In3Zn) 1.63 0.63 0.19", "In 22 (5 O) 2.27 0.50 0.30", "In 37 (5 O, was 6 O) 2.36 0.56 0.12", "In 50 (5 O) 2.50 -0.10 0.12", "O 115 (In3) 2.69 -0.31 0.02", "O 86 (In4) 2.71 -0.04 -0.04", "O 92 (In4) 2.72 0.29 0.26", "O 164 (In4) 2.88 0.18 0.02", "In 7 (5 O) 2.88 0.24 0.20", "O 135 (In3) 2.88 -0.16 -0.03", "O 98 (In4) 2.91 0.10 -0.07", "O 91 (In3Zn) 3.01 0.35 0.32", "O 153 (In3Zn) 3.03 -0.16 -0.04", "O 160 (In4) 3.05 0.26 0.24", "In 31 (6 O) 3.07 -0.02 0.03", "O 100 (In3Zn) 3.07 0.45 0.13", "O 134 (In4) 3.11 0.32 0.19", "O 95 (In3Zn) 3.18 0.70 0.16", "O 82 (In4, was In3) 3.19 -0.03 0.28", "O 165 (In3Zn, was In4) 3.19 0.23 -0.06", "O 147 (In3) 3.34 -0.49 -0.05", "Zn 71 (5 O, was 4 O) 3.37 -0.01 -0.04", "In 58 (5 O, was 4 O) 3.42 -0.07 -0.04", "In 41 (5 O) 3.47 0.01 0.23", "In 30 (6 O) 3.65 -0.19 -0.04", "In 38 (6 O) 3.73 0.04 0.30", "O 93 (In3Zn) 3.76 0.31 0.19", "O 129 (In4) 3.89 0.45 0.05", "O 84 (In4) 3.92 0.27 0.08", "O 157 (In2Zn) 3.96 -0.22 -0.09", "In 48 (5 O) 3.97 0.15 -0.12"]}, "initial-state_shifts_in_r²SCAN_of_the_cell's_101_O": {"mean_change_from_the_perfect_film_of_the_21_within_4_Å_eV": 0.06, "greatest_eV": {"here": 0.81, "at_the_same_sites_in_the_perfect_film": 0.73}, "number_over_+0.8_eV": {"here": 1, "at_the_same_sites_in_the_perfect_film": 0}}, "mean_seconds_for_one_hole_on_16_vCPUs,_with_the_last_two_starting_from_r²SCAN's_orbitals": {"the start in PBEsol": 256, "r²SCAN": 385, "LAK": 536, "HSE06": 2520}, "run_times": ["r²SCAN ground state, with core levels and field gradients, in VASP, 2 runs (174 to 175 atoms): 468 to 743 s each on 16 vCPUs (AMD EPYC, Intel Xeon).", "single points with a core hole in r²SCAN, then LAK, then HSE06, in VASP, 3 runs (175 atoms): 3,206 to 4,278 s each on 16 vCPUs (AMD EPYC, Intel Xeon).", "LAK ground state, with core levels and field gradients, in VASP (175 atoms): 873 s on 16 vCPUs (Intel Xeon).", "HSE06 ground state, with core levels and field gradients, in VASP (175 atoms): 2,207 s on 16 vCPUs (Intel Xeon)."]}